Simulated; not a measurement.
{"formula": "AgCr2Te4", "space_group": "Fd-3m", "property": "relaxed structure and formation energy", "method": {"name": "r²SCAN+rVV10", "program": "dft", "known_error": "On compounds with a large volume per atom in our tests, it missed measured formation enthalpies by 0.06 eV per atom and volumes by 1.7% on average. Its competing phases and elements may have used any of our builds. Put on one zero, their energies agreed within 0.13 meV per atom in nine of ten, but about one magnetic run in fifty ended in another state."}, "notes": ["A learned potential took the relaxation's first steps, and DFT finished it. No distortion of lower symmetry was looked for, except any that an order of spins or orbitals brings, so the crystal may be unstable against one.", "The values with spin–orbit coupling rest on a further run, with no atom moved and the spins started along c. All the others leave it out.", "The hull is built from a list of measured and predicted phases of these elements, in the same method. Most of those were relaxed by a learned potential and then loosely by DFT, which in a few left the potential's cell as it was.", "In our tests the cohesive energies of 22 transition metals missed by 0.4 eV per atom on average, and a compound carries its elements' errors in proportion.", "The states at the Fermi level are averaged over about 0.1 eV.", "The formation energy is relative to fcc Ag, antiferromagnetic bcc Cr and trigonal Te.", "Our list of phases has no other structure of this formula, so none was compared.", "r²SCAN+rVV10 can give a metal moments that are too large, or that the real one lacks, and can choose the wrong order."], "values": {"formation_energy_eV_per_atom": -0.364, "energy_above_hull_meV_per_atom": 0, "cohesive_energy_eV_per_atom": 3.32, "band_gap_eV": 0.0, "states_at_fermi_level_per_eV_per_atom": 0.37, "unenhanced_sommerfeld_coefficient_mJ_per_K2_per_mol_of_atoms": 0.87, "density_g_per_cm3": 6.44, "volume_Å3_per_atom": 26.61, "magnetic_order": "ferromagnetic", "kind_of_order_is_decided_in_this_method": true, "net_moment_μB_per_formula_unit": 5.64, "formation_energy_with_spin_orbit_eV_per_atom": -0.364, "band_gap_with_spin_orbit_eV": 0.0, "states_at_fermi_level_with_spin_orbit_per_eV_per_atom": 0.29, "dimensions_of_bonding": 3, "is_polar": false, "nearest_neighbours_Å": {"Ag–Te": 2.71, "Cr–Te": 2.73}, "neighbours": {"Ag": "4 Te at 2.71 Å [AgTe₄ tetrahedron]", "Cr": "6 Te at 2.73 Å [CrTe₆ octahedron, angles 84 to 96°]", "Te": "1 Ag at 2.71 Å and 3 Cr at 2.73 Å"}, "lowest_mixture_of_other_formulas": [{"formula": "Cr5Te8", "space_group": "C2/m", "share_of_atoms": 0.743, "formation_energy_eV_per_atom": -0.442, "structure_is_from": "the Materials Project"}, {"formula": "Ag2Te", "space_group": "P2_1/c", "share_of_atoms": 0.214, "formation_energy_eV_per_atom": -0.081, "structure_is_from": "the Materials Project"}, {"formula": "Te", "share_of_atoms": 0.043}], "energy_above_that_mixture_meV_per_atom": -19}, "measured": ["Measured at an unlisted temperature: a = 11.371 Å (Payer et al., Journal of Alloys and Compounds, 1992; COD 1509274). The relaxed volume is 1.4% larger. In the measured cell, the relaxed fractional coordinates put every atom within 0.01 Å of its measured place.", "Measured: volume 26.25 Å³/atom (diffraction)."], "structure": {"origin_choice": 2, "cell": {"a": 11.422}, "sites": [["Ag", "8a", 0.125, 0.125, 0.125], ["Cr", "16d", 0.5, 0.5, 0.5], ["Te", "32e", 0.2618, 0.2618, 0.2618]], "relaxed_in": "r²SCAN+rVV10", "before_relaxation": {"source": "a measured one from the Crystallography Open Database", "space_group": "Fd-3m", "origin_choice": 2, "cell": {"a": 11.371}, "sites": [["Ag", "8a", 0.125, 0.125, 0.125], ["Cr", "16d", 0.5, 0.5, 0.5], ["Te", "32e", 0.262, 0.262, 0.262]]}}, "notes_on_the_results": {"notes": ["Through its 4 Te, Ag shares corners with 12 Cr. Through its 6 Te, Cr shares edges with 6 Cr, and corners with 6 Ag.", "The relaxed crystal is itself among the listed phases, one from the Materials Project, and the Materials Project or the COD lists a sample in its space group."]}, "run_times": {"relaxation_and_ground_state": ["r²SCAN+rVV10 single point, 3 runs (14 atoms, spin-polarised): from 14 s (3×3×3 k-mesh) to 16 s (128 k-points, light settings) on 4 vCPUs (AMD EPYC), summing to 46 s.", "r²SCAN+rVV10 single point, 6 runs (spin-polarised): from 8 s (14 atoms, 6×6×6 k-mesh) to 36 s (28 atoms, 108 k-points) on 16 vCPUs (AMD EPYC), summing to 2.3 min.", "r²SCAN+rVV10 relaxation, 2 runs (spin-polarised): 12 s (14 atoms, 5×5×5 k-mesh, 5 steps) and 45 s (28 atoms, 64 k-points, 4 steps) on 16 vCPUs (AMD EPYC).", "r²SCAN+rVV10 single point with band energies (14 atoms, 6×6×6 k-mesh, bands at 29 k-points, spin-polarised): 13 s on 16 vCPUs (AMD EPYC).", "r²SCAN+rVV10 single point with density of states (14 atoms, 4×4×4 k-mesh, 8×8×8 k-mesh for the density of states, spin-polarised): 9 s on 16 vCPUs (AMD EPYC).", "r²SCAN+rVV10+SOC single point with density of states (14 atoms, 4×4×4 k-mesh, 8×8×8 k-mesh for the density of states): 4.3 min on 16 vCPUs (AMD EPYC).", "Together these used 2.2 vCPU-hours."]}}